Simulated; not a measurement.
{"formula": "BaSrCaMoO6", "space_group": "F-43m", "property": "relaxed structure and formation energy", "method": {"name": "r²SCAN", "program": "dft", "known_error": "On oxides and halides in our tests, it missed measured formation enthalpies by 0.07 eV per atom and volumes by 1% on average. Its competing phases and elements may have used any of our builds. Put on one zero, their energies agreed within 0.13 meV per atom in nine of ten, but about one magnetic run in fifty ended in another state."}, "notes": ["A learned potential took the relaxation's first steps, and DFT finished it. No distortion of lower symmetry was looked for, except any that an order of spins or orbitals brings, so the crystal may be unstable against one.", "The hull is built from a list of measured and predicted phases of these elements, in the same method. Most of those were relaxed by a learned potential and then loosely by DFT, which in a few left the potential's cell as it was.", "In our tests the cohesive energies of 22 transition metals missed by 0.4 eV per atom on average, and a compound carries its elements' errors in proportion.", "Our list of phases has no other structure of this formula, so none was compared.", "The relaxed crystal is itself among the listed phases, one from the Materials Project.", "The gap in r²SCAN is typically 20 to 30% too narrow, by our tests."], "values": {"formation_energy_eV_per_atom": -2.903, "energy_above_hull_meV_per_atom": 37, "cohesive_energy_eV_per_atom": 5.76, "band_gap_eV": 2.48, "gap_is_direct": false, "least_direct_gap_eV": 2.54, "density_g_per_cm3": 5.27, "volume_Å3_per_atom": 14.41, "magnetic_order": "none", "dimensions_of_bonding": 3, "is_polar": false, "nearest_neighbours_Å": {"Mo–O": 1.91, "Ca–O": 2.25, "Ba–O": 2.95, "Sr–O": 2.95}, "neighbours": {"Ba": "12 O at 2.95 Å [BaO₁₂ cuboctahedron]", "Sr": "12 O at 2.95 Å [SrO₁₂ cuboctahedron]", "Ca": "6 O at 2.25 Å [CaO₆ octahedron]", "Mo": "6 O at 1.91 Å [MoO₆ octahedron]", "O": "1 Mo at 1.91 Å, 1 Ca at 2.25 Å, 2 Sr at 2.95 Å and 2 Ba at 2.95 Å"}, "shortest_distances_of_other_pairs_Å": {"Ba–Ca": 3.6, "Ba–Mo": 3.6, "Sr–Ca": 3.6, "Sr–Mo": 3.6}, "lowest_mixture_of_other_formulas": [{"formula": "Ba2CaMoO6", "space_group": "Fm-3m", "share_of_atoms": 0.5, "formation_energy_eV_per_atom": -2.948, "structure_is_from": "the Materials Project"}, {"formula": "Sr2CaMoO6", "space_group": "P2_1/c", "share_of_atoms": 0.5, "formation_energy_eV_per_atom": -2.933, "structure_is_from": "the Materials Project"}], "energy_above_that_mixture_meV_per_atom": 37}, "structure": {"cell": {"a": 8.322}, "sites": [["Ba", "4a", 0, 0, 0], ["Sr", "4b", 0.5, 0.5, 0.5], ["Ca", "4c", 0.25, 0.25, 0.25], ["Mo", "4d", 0.75, 0.75, 0.75], ["O", "24g", 0.5201, 0.25, 0.25]], "relaxed_in": "r²SCAN", "before_relaxation": {"source": "a calculated one from the Materials Project", "space_group": "F-43m", "cell": {"a": 8.432}, "sites": [["Ba", "4a", 0, 0, 0], ["Sr", "4b", 0.5, 0.5, 0.5], ["Ca", "4c", 0.25, 0.25, 0.25], ["Mo", "4d", 0.75, 0.75, 0.75], ["O", "24g", 0.5193, 0.25, 0.25]]}}, "notes_on_the_results": {"notes": ["Through its 12 O, Ba shares faces with 6 Sr, 4 Ca and 4 Mo, and corners with 12 Ba. Through its 12 O, Sr shares faces with 6 Ba, 4 Ca and 4 Mo, and corners with 12 Sr. Through its 6 O, Ca shares faces with 4 Ba and 4 Sr, and corners with 6 Mo. Through its 6 O, Mo shares faces with 4 Ba and 4 Sr, and corners with 6 Ca.", "The formation energy is relative to bcc Ba, fcc Sr (ferromagnetic in r²SCAN, unlike the real metal; the moments lower that metal by about 8 meV per Sr atom), fcc Ca, bcc Mo and O₂ molecules.", "No moments survive from a start with parallel spins.", "The band gap is indirect, from Γ to X. The least direct gap lies at X."]}, "run_times": {"relaxation_and_ground_state": ["r²SCAN single point, 2 runs (10 atoms): 6 s (4×4×4 k-mesh, spin-polarised) and 12 s (7×7×7 k-mesh) on 4 vCPUs.", "r²SCAN relaxation (10 atoms, 4×4×4 k-mesh, 4 steps): 8 s on 4 vCPUs (AMD EPYC).", "r²SCAN single point with band energies, 3 runs (10 atoms, 4×4×4 k-mesh): from 9 s (bands at 12 k-points) to 11 s (bands at 6 k-points) on 4 vCPUs, summing to 31 s.", "Together these used 3.8 vCPU-minutes."]}}